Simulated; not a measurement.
{"formula": "CaAlSi", "space_group": "P-6m2", "property": "plasma frequency and Fermi velocity", "method": {"name": "r²SCAN", "program": "The DFT code and BoltzTraP2 26.3.1", "known_error": "In our tests on 28 metals, its plasma frequencies missed the measured ones by 13% in the median and were mostly too high, most of all in the magnets Fe and FeSn, at 1.7 and 2.6 times the measured."}, "notes": ["BoltzTraP2 interpolated the bands from 60 irreducible k-points. The sums over the Fermi surface are at 300 K, without spin–orbit coupling. The plasma frequency is Drude's, unscreened. All electrons are taken to have one mean free path λ, which isn't calculated. Correlations that make electrons heavier are left out."], "values": {"plasma_frequency_eV": 3.27, "rms_fermi_velocity_1e5_m_per_s": 5.01, "resistivity_times_mean_free_path_1e-16_ohm_m2": 24.4, "lowest_plasma_frequency_eV": 1.99, "highest_plasma_frequency_eV": 3.76, "resistivity_times_mean_free_path_along_best_axis_1e-16_ohm_m2": 19.3, "resistivity_times_mean_free_path_along_worst_axis_1e-16_ohm_m2": 52.0}, "structure": {"cell": {"a": 4.19, "c": 21.913}, "sites": [["Ca", "1a", 0, 0, 0], ["Ca", "2g", 0, 0, 0.1988], ["Ca", "2g", 0, 0, 0.4007], ["Al", "1d", "1/3", "2/3", 0.5], ["Al", "2h", "1/3", "2/3", 0.307], ["Al", "2i", "2/3", "1/3", 0.0882], ["Si", "1f", "2/3", "1/3", 0.5], ["Si", "2h", "1/3", "2/3", 0.1065], ["Si", "2i", "2/3", "1/3", 0.2936]], "relaxed_in": "r²SCAN", "starting_structure": "a calculated one from the Materials Project"}, "ground_state": {"method": "r²SCAN", "program": "dft", "energy_above_hull_meV_per_atom": 0, "magnetic_order": "none"}, "notes_on_the_results": {"notes": ["The plasma frequency is 3.76 eV in the ab plane and 1.99 along c, with a root mean square of 3.27.", "The resistivity times λ is 19.3 × 10⁻¹⁶ Ω m² in the ab plane and 52.0 along c, with a harmonic mean of 24.4."]}, "run_times": {"this_property": ["r²SCAN single point with band energies, 3 runs (15 atoms, 200 k-points): from 9 s (bands at 32 k-points) to 40 s (bands at 320 k-points) on 16 vCPUs (AMD EPYC), summing to 62 s.", "BoltzTraP2, band interpolation and Boltzmann transport, 2 runs (15 atoms, 6 bands): 4 s (32 irreducible k-points) and 4 s (60 irreducible k-points) on 4 vCPUs (AMD EPYC).", "Together these used 17 vCPU-minutes."]}}